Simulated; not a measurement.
{"formula": "Sr2Cu2S3", "space_group": "C2/m", "property": "spin–orbit splittings at the band edges", "method": {"name": "r²SCAN with spin–orbit coupling", "program": "dft", "known_error": "In our tests on 11 semiconductors with no atom heavier than tellurium, r²SCAN's split-off energies were typically 5% under the measured ones (in Carrier and Wei, arXiv:cond-mat/0403409), while its gaps are usually too narrow, and its spin splittings have had only one test against measurement (Sakano et al., arXiv:1205.3005)."}, "notes": ["The bands, and so the gap, were made self-consistent with spin–orbit coupling, with no atom moved.", "The crystal has an inversion, which with time reversal keeps every level twofold, so no band's spins are split.", "Coordinates of k are in the reciprocal axes of the conventional cell.", "The remaining notes are on the crystal's structure and ground state.", "r²SCAN puts Cu's and Ag's filled d levels too high, so such a compound's gap is typically 0.6 to 1.1 eV too narrow, and can close."], "structure": {"cell": {"a": 13.394, "b": 4.05, "c": 6.019, "beta": 105.86}, "sites": [["Sr", "4i", 0.3439, 0, 0.7997], ["Cu", "4i", 0.0948, 0, 0.7292], ["S", "2a", 0, 0, 0], ["S", "4i", 0.3328, 0, 0.3038]], "relaxed_in": "r²SCAN", "starting_structure": "a calculated one from the Alexandria database"}, "values": {"r²SCAN_gap_without_the_coupling_eV": 1.04, "r²SCAN_gap_with_the_coupling_eV": 1.02, "valence_top_at": "Γ", "conduction_bottom_at": "near k = (1, 0.4, 0)", "valence_spin_splitting_meV": 0, "valence_spin_splitting_coefficient_α_eV_Å": 0, "conduction_spin_splitting_meV": 0, "conduction_spin_splitting_coefficient_α_eV_Å": 0}, "ground_state": {"method": "r²SCAN", "program": "dft", "energy_above_hull_meV_per_atom": 64, "magnetic_order": "none"}, "notes_on_the_results": {"notes": ["Without the coupling, neither edge is a threefold level that lies clear of the other bands, so no split-off energy is given."]}, "run_times": {"this_property": ["r²SCAN+SOC single point with band energies (7 atoms, 72 k-points, with a search for the band edges over many further k-points): 10 s on 16 vCPUs (AMD EPYC)."]}}